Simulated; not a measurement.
{"formula": "La3Cu3Au2", "space_group": "Cmcm", "property": "Bader charges", "method": {"name": "r²SCAN, with Bader's analysis of the density", "program": "our DFT code", "known_error": "In our tests on over 100 crystals, our DFT code's and VASP's mean charges of an element differed by 0.01 e in the median, and by about 0.3 e at most, in perchlorates, where our DFT code's match a calculation with all the electrons."}, "notes": ["Sites are numbered by element in the order of the structure's list, and are given only where an element's atoms differ by 0.05 e or more.", "A Bader charge is not an oxidation state: in a salt it's usually smaller, and in an alloy it also counts how the atoms share the space.", "Our own script averages the atoms' charges, and gives any maximum of the density on a bond between two like atoms of a non-metal or metalloid to those atoms.", "Electrons between the atoms, as in an electride, count as an atom's unless the density has a maximum there.", "The values leave out spin–orbit coupling."], "values": {"mean_charges_e": {"La": 1.46, "Cu": -0.61, "Au": -1.27}, "charges_of_unlike_sites_e": {"La1": 1.4, "La2": 1.48, "Cu1": -0.87, "Cu2": -0.48}, "mean_basin_volumes_Å3": {"La": 23.6, "Cu": 20.5, "Au": 27.3}}, "structure": {"cell": {"a": 4.425, "b": 10.763, "c": 15.682}, "sites": [["La", "4c", 0, 0.1152, 0.25], ["La", "8f", 0, 0.3867, 0.092], ["Cu", "4c", 0, 0.8291, 0.25], ["Cu", "8f", 0, 0.0903, 0.0469], ["Au", "8f", 0, 0.318, 0.612]], "relaxed_in": "r²SCAN", "starting_structure": "a calculated one from the Alexandria database"}, "ground_state": {"method": "r²SCAN", "program": "our DFT code", "energy_above_hull_meV_per_atom": 48, "magnetic_order": "none"}, "run_times": {"this_property": ["Our DFT code, r²SCAN single point with Bader charges (16 atoms, 288 k-points): 53 s on 16 vCPUs (Intel Xeon)."]}}